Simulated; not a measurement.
{"formula": "Ca2Au2Al", "space_group": "C2/c", "property": "electric field gradients and quadrupole couplings", "method": {"name": "r²SCAN", "program": "dft", "known_error": "These runs use's own PAW data, which differ from the ground state's."}, "notes": ["The gradients are for atoms at rest. Vzz is the tensor's principal value of largest size. A coupling is the size of eQVzz/h, for the isotope's tabulated quadrupole moment Q (Stone, IAEA, INDC(NDS)-0833, 2021).", "Spin–orbit coupling is left out, which can move the gradients at and beside Au. In our tests it moved some heavy elements' by next to nothing, and Bi's in Bi₂Se₃ by over half."], "caution": "Some of these results are doubtful; see the notes after them.", "structure": {"cell": {"a": 10.332, "b": 5.834, "c": 7.942, "beta": 103.21}, "sites": [["Ca", "8f", 0.1514, 0.1324, 0.1513], ["Au", "8f", 0.1284, 0.3616, 0.5018], ["Al", "4e", 0, 0.6287, 0.25]], "relaxed_in": "r²SCAN", "starting_structure": "a calculated one, made by putting other elements into a structure from the Materials Project or the Crystallography Open Database and relaxing it with the learned potential PET-OMat"}, "values": {"sites": {"Ca": {"Vzz_1e21_V_per_m2": 1.95, "asymmetry": 0.69, "isotope": "43Ca", "quadrupole_coupling_size_MHz": 1.92, "highest_NQR_line_MHz": 0.391}, "Au": {"Vzz_1e21_V_per_m2": 26.8, "asymmetry": 0.03, "Vzz_axis": "at 85° to its shortest bond (to Al)", "isotope": "197Au", "quadrupole_coupling_size_MHz": 354, "highest_NQR_line_MHz": 177}, "Al": {"Vzz_1e21_V_per_m2": -1.11, "asymmetry": 0.54, "isotope": "27Al", "quadrupole_coupling_size_MHz": 3.92, "highest_NQR_line_MHz": 1.12}}}, "ground_state": {"method": "r²SCAN", "program": "dft", "energy_above_hull_meV_per_atom": 53, "magnetic_order": "none"}, "notes_on_the_results": {"notes": ["Among the atoms of Au, Vzz lies along 2 different directions.", "By Löwdin's projections in the DFT code, Au's d orbitals hold 9.65 electrons, and dxy + dx²−y² − (dxz + dyz)/2 − dz² is −0.03, with z along the axis of Vzz. These counts move charge from anions to cations, so they compare only between sites with like neighbours, and to about 0.03 electron. A positive imbalance makes Vzz more positive, but uneven p orbitals, which aren't counted, often outweigh it.", "The gradient at Au is less sure than the known error says. Those of linear gold(I) were 11 to 38% too small, and those of square-planar gold(III) up to 1.9 mm/s off, most of all where the measured one is near zero.", "At Ca and Al, a coarser mesh of k-points may change the gradient by up to a quarter, or by 0.04 × 10²¹ V/m² where it is small.", "The remaining notes are on the crystal's structure and ground state.", "Another structure of this formula, one from Alexandria in space group C2/m, lies 9 meV per atom below the crystal."]}, "run_times": {"this_property": ["r²SCAN single point with electric field gradients (10 atoms, 1,764 k-points): 75 s on 16 vCPUs (Intel Xeon).", "r²SCAN single point with electric field gradients on a coarser k-mesh as a check (10 atoms, 810 k-points): 54 s on 4 vCPUs (Intel Xeon).", "r²SCAN single point (10 atoms, 400 k-points): 16 s on 16 vCPUs (AMD EPYC).", "Together these used 28 vCPU-minutes."]}}